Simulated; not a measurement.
{"formula": "Y2Ni2Cu3", "space_group": "C2/m", "property": "Bader charges", "method": {"name": "r²SCAN, with Bader's analysis of the density", "program": "our DFT code", "known_error": "In our tests on over 100 crystals, our DFT code's and VASP's mean charges of an element differed by 0.01 e in the median, and by about 0.3 e at most, in perchlorates, where our DFT code's match a calculation with all the electrons."}, "notes": ["Sites are numbered by element in the order of the structure's list, and are given only where an element's atoms differ by 0.05 e or more.", "A Bader charge is not an oxidation state: in a salt it's usually smaller, and in an alloy it also counts how the atoms share the space.", "Our own script averages the atoms' charges, and gives any maximum of the density on a bond between two like atoms of a non-metal or metalloid to those atoms.", "Electrons between the atoms, as in an electride, count as an atom's unless the density has a maximum there."], "structure": {"cell": {"a": 9.593, "b": 4.025, "c": 6.31, "beta": 112.48}, "sites": [["Y", "4i", 0.3554, 0, 0.2515], ["Ni", "4i", 0.1134, 0, 0.4301], ["Cu", "2a", 0, 0, 0], ["Cu", "4i", 0.3638, 0, 0.7809]], "relaxed_in": "r²SCAN", "starting_structure": "a calculated one from the Alexandria database"}, "values": {"mean_charges_e": {"Y": 1.6, "Ni": -0.71, "Cu": -0.59}, "charges_of_unlike_sites_e": {"Cu1": -0.49, "Cu2": -0.65}, "mean_basin_volumes_Å3": {"Y": 15.2, "Ni": 16.2, "Cu": 16.5}}, "ground_state": {"method": "r²SCAN", "program": "our DFT code", "energy_above_hull_meV_per_atom": 63, "magnetic_order": "none"}, "run_times": {"this_property": ["Our DFT code, r²SCAN single point with Bader charges (7 atoms, 800 k-points): 15 s on 16 vCPUs (AMD EPYC)."]}}